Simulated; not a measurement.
{"formula": "Ag3GaSe3", "space_group": "P2_1/c", "property": "electric field gradients and quadrupole couplings", "method": {"name": "r²SCAN", "program": "dft", "known_error": "In our tests on 74 crystals, 83 quadrupole couplings of various elements lay typically 10% from the measured ones, and within 25% four times in five, though small ones can be far off."}, "notes": ["The gradients are for atoms at rest. Vzz is the tensor's principal value of largest size. A coupling is the size of eQVzz/h, for the isotope's tabulated quadrupole moment Q (Stone, IAEA, INDC(NDS)-0833, 2021). A site's number counts its element's sites in the structure's order.", "The remaining notes are on the crystal's structure and ground state.", "r²SCAN puts Cu's and Ag's filled d levels too high, so such a compound's gap is typically 0.6 to 1.1 eV too narrow, and can close."], "caution": "Some of these results are doubtful; see the notes after them.", "values": {"sites": {"Ag1": {"Vzz_1e21_V_per_m2": -6.8, "asymmetry": 0.13}, "Ag2": {"Vzz_1e21_V_per_m2": 11.8, "asymmetry": 0.21}, "Ag3": {"Vzz_1e21_V_per_m2": -10.9, "asymmetry": 0.4}, "Ga": {"Vzz_1e21_V_per_m2": -5.29, "asymmetry": 0.37, "Vzz_axis": "at 23° to its shortest bond (to Se)", "isotope": "69Ga", "quadrupole_coupling_size_MHz": 21.9, "highest_NQR_line_MHz": 11.2}, "Se1": {"Vzz_1e21_V_per_m2": -16.4, "asymmetry": 0.71}, "Se2": {"Vzz_1e21_V_per_m2": 11.1, "asymmetry": 0.65}, "Se3": {"Vzz_1e21_V_per_m2": 16.2, "asymmetry": 0.97}}}, "structure": {"cell": {"a": 7.096, "b": 7.611, "c": 12.257, "beta": 101.32}, "sites": [["Ag", "4e", 0.073, 0.1456, 0.1524], ["Ag", "4e", 0.3792, 0.6684, 0.3435], ["Ag", "4e", 0.3954, 0.1937, 0.9324], ["Ga", "4e", 0.1785, 0.5848, 0.0641], ["Se", "4e", 0.1378, 0.0649, 0.381], ["Se", "4e", 0.2303, 0.6134, 0.525], ["Se", "4e", 0.3609, 0.1063, 0.6986]], "relaxed_in": "r²SCAN", "starting_structure": "a calculated one from the Alexandria database"}, "ground_state": {"method": "r²SCAN", "program": "dft", "energy_above_hull_meV_per_atom": 98, "magnetic_order": "none"}, "notes_on_the_results": {"notes": ["By Löwdin's projections, Ga's p orbital along the axis of Vzz holds 0.63 electrons, and the two across it 0.58 each on average. These counts move charge from anions to cations, so they compare only between sites with like neighbours, and to about 0.03 electron. In our tests an imbalance of under 0.2 electron followed the gradient poorly.", "Where the asymmetry is near 1, Vzz's sign and axis say little."]}, "run_times": {"this_property": ["r²SCAN single point with electric field gradients (28 atoms, 75 k-points): 28 s on 16 vCPUs (Intel Xeon).", "r²SCAN single point (28 atoms, 75 k-points): 26 s on 16 vCPUs (AMD EPYC).", "Together these used 14 vCPU-minutes."]}}